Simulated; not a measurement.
{"formula": "MnVI4", "space_group": "P2/m", "property": "relaxed structure and formation energy", "method": {"name": "r²SCAN+U+rVV10 (U = 1.7 eV on Mn and 1 eV on V)", "program": "our DFT code", "known_error": "On oxides and halides with a U in our tests, it missed measured formation enthalpies by 0.03 eV per atom and volumes by 2% on average. Its competing phases and elements may have used any of our builds. Put on one zero, their energies agreed within 0.13 meV per atom in nine of ten, but about one magnetic run in fifty ended in another state."}, "notes": ["A learned potential took the relaxation's first steps, and DFT finished it. No distortion of lower symmetry was looked for, except any that an order of spins or orbitals brings, so the crystal may be unstable against one.", "The values with spin–orbit coupling rest on a further run, with no atom moved and the spins started along c. All the others leave it out. In our tests on six compounds, our DFT code and VASP differed by 0.01 eV per atom on average in the coupling's effect on the formation energy.", "The hull is built from a list of measured and predicted phases of these elements, in the same method. Most of those were relaxed by a learned potential and then loosely by DFT, which in a few left the potential's cell as it was.", "The energies of the metals with a U, and of O₂, F₂ and Cl₂, each have a shift that is fitted to measured formation enthalpies.", "A label such as I1 counts that element's sites, in the structure's order.", "The formation energy is relative to Mn's fitted energy, V's fitted energy and solid I₂.", "Our list of phases has no other structure of this formula, so none was compared.", "Its gap is called direct or indirect in the zone of the magnetic cell, which is twice as large as the crystal's primitive cell and folds its bands.", "In our tests on five chlorides and bromides, the gap in r²SCAN with a U was up to 1.5 eV too narrow.", "r²SCAN+U+rVV10 can choose the wrong magnetic order, or give one to a crystal that really has none."], "caution": "Some of these results are doubtful; see the notes after them.", "structure": {"cell": {"a": 7.118, "b": 4.121, "c": 6.8, "beta": 89.97}, "sites": [["Mn", "1a", 0, 0, 0], ["V", "1e", 0.5, 0.5, 0], ["I", "2m", 0.3376, 0, 0.2393], ["I", "2n", 0.1709, 0.5, 0.7562]], "relaxed_in": "r²SCAN+U+rVV10 (U = 1.7 eV on Mn and 1 eV on V)", "before_relaxation": {"source": "a calculated one from the Alexandria database", "space_group": "P2/m", "cell": {"a": 7.158, "b": 4.139, "c": 7.451, "beta": 92.64}, "sites": [["Mn", "1a", 0, 0, 0], ["V", "1e", 0.5, 0.5, 0], ["I", "2m", 0.349, 0, 0.2132], ["I", "2n", 0.1629, 0.5, 0.7807]]}}, "values": {"formation_energy_eV_per_atom": -0.812, "energy_above_hull_meV_per_atom": 0, "band_gap_eV": 2.81, "gap_is_direct": true, "least_direct_gap_eV": 2.81, "density_g_per_cm3": 5.11, "volume_Å3_per_atom": 33.24, "magnetic_order": "antiferromagnetic", "kind_of_order_is_decided_in_this_method": true, "net_moment_μB_per_formula_unit": 0.0, "formation_energy_with_spin_orbit_eV_per_atom": -0.793, "band_gap_with_spin_orbit_eV": 2.76, "dimensions_of_bonding": 2, "is_polar": false, "nearest_neighbours_Å": {"V–I": 2.87, "Mn–I": 2.9}, "neighbours": {"Mn": "6 I (2 at 2.90 and 4 at 2.91 Å) [MnI₆ octahedron]", "V": "6 I at 2.87 Å [VI₆ octahedron]", "I1": "2 V at 2.87 Å and 1 Mn at 2.90 Å", "I2": "1 V at 2.87 Å and 2 Mn at 2.91 Å"}, "lowest_mixture_of_other_formulas": [{"formula": "MnV2I6", "space_group": "C2/m", "share_of_atoms": 0.75, "formation_energy_eV_per_atom": -0.799, "structure_is_from": "Alexandria"}, {"formula": "MnI2", "space_group": "P-3m1", "share_of_atoms": 0.25, "formation_energy_eV_per_atom": -0.848, "structure_is_from": "the Materials Project"}], "energy_above_that_mixture_meV_per_atom": -1}, "notes_on_the_results": {"notes": ["Through its 6 I, Mn shares edges with 2 Mn and 4 V. Through its 6 I, V shares edges with 4 Mn and 2 V.", "The strongest bonds, judged by their lengths, form layers, and the shortest contact between those is I–I at 4.23 Å.", "In its magnetic order, a distortion shifts atoms by up to 0.01 Å, which is averaged out in the structure that is given.", "Occupations of the d shells' natural orbitals, out of 1 for each spin, with U = 1.7 eV on Mn and 1 eV on V: Mn, majority 1.00 × 5 and minority 0.11 × 2, 0.02 × 3; V, majority 0.99 × 3, 0.20, 0.19 and minority 0.14 × 2, 0.03 × 3."]}, "run_times": {"relaxation_and_ground_state": ["The learned potential PET-OMat, first guess at the structure, which DFT may not use (6 atoms): 7 s on 4 vCPUs (AMD EPYC).", "Our DFT code, r²SCAN+U+rVV10 single point, 21 runs (spin-polarised): from 6 s (6 atoms, 32 k-points, light settings) to 29 s (6 atoms, 48 k-points) on 4 vCPUs, summing to 4.0 min.", "Our DFT code, r²SCAN+U+rVV10 single point, 6 runs (spin-polarised, light settings): from 6 s (24 atoms, 10 k-points) to 25 s (12 atoms, 40 k-points) on 16 vCPUs, summing to 78 s.", "Our DFT code, r²SCAN+U+rVV10 relaxation, 6 runs (spin-polarised): from 15 s (6 atoms, 48 k-points, 8 steps) to 73 s (24 atoms, 45 k-points, 4 steps) on 16 vCPUs (Intel Xeon), summing to 3.4 min.", "Our DFT code, r²SCAN+U+rVV10 single point with band energies, 4 runs (12 atoms, spin-polarised): from 15 s (16 k-points, bands at 14 k-points) to 80 s (90 k-points, bands at 77 k-points) on 16 vCPUs (Intel Xeon), summing to 2.3 min.", "Our DFT code, r²SCAN+U+rVV10+SOC single point with band energies (12 atoms, 16 k-points, bands at 14 k-points): 17 s on 16 vCPUs (AMD EPYC).", "Together these used 2.2 vCPU-hours."]}}